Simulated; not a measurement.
{"formula": "BaMg4Si3", "space_group": "P4/mmm", "property": "electron–phonon coupling and superconductivity", "method": {"name": "An attempt at harmonic phonons and their coupling to the electrons by linear response in r²SCAN, without spin–orbit coupling, and then at the isotropic Eliashberg equations, with an assumed μ* of 0.13, the conventional value (arXiv:cond-mat/9604124), which we take at the phonons' root mean square energy", "program": "dft"}, "notes": ["The DFT code relaxed the crystal again in r²SCAN, where its volume is the same. Linear response gave its harmonic phonons and their coupling to the electrons, on a mesh that stands for a supercell 13 Å wide. The electrons' smearing of 0.4 eV, with which the phonons were calculated, can hide a weak charge-density wave. For the sums over the Fermi surface, the phonons and their coupling were interpolated onto a much denser mesh."], "caution": "Some of these results are doubtful; see the notes after them.", "values": {"electron_phonon_coupling_lambda": null, "superconducting_temperature_K": null}, "structure": {"cell": {"a": 4.608, "c": 8.595}, "sites": [["Ba", "1a", 0, 0, 0], ["Mg", "4i", 0, 0.5, 0.3175], ["Si", "1b", 0, 0, 0.5], ["Si", "2h", 0.5, 0.5, 0.1425]], "relaxed_in": "r²SCAN", "starting_structure": "a measured one from the Crystallography Open Database"}, "ground_state": {"method": "r²SCAN", "program": "dft", "energy_above_hull_meV_per_atom": 0, "magnetic_order": "none"}, "notes_on_the_results": {"notes": ["No value is given. It is a semimetal or a poor metal, with a plasma energy of 1.3 eV in r²SCAN, whose few carriers depend too much on the functional and the mesh.", "λ isn't converged: on half as many points along each axis of the mesh for the Fermi surface, it differs by 33%. The run's numbers follow all the same. They may be far off.", "Coupling: λ = 0.17, with 0.10 states per eV per atom at r²SCAN's Fermi level. The phonons that couple have a logarithmic mean of 20.2 meV and a root mean square of 24.6 meV, so λ⟨ω²⟩ = 101 meV². That product goes inversely as the mass of the atoms that move, so it weighs light atoms most, and compares the strength of scattering only between crystals of like masses. The highest phonon is 50.0 meV.", "Phonons under 19.7 meV give half of λ. By wavevector, the 12% of the zone that couples most strongly gives half. The three lowest of the 24 branches give 12%. By the atoms that move, Ba gives 0.02, Mg gives 0.07 and Si gives 0.07.", "Transition: the isotropic Eliashberg equations give none down to 0.1 K with an assumed repulsion of μ* = 0.13, or even 0.10.", "The coupling makes the electrons 1 + λ = 1.17 times as heavy, and with that their heat capacity over the temperature is γ = 2.31 mJ/(mol K²) per formula unit. The bands alone give a plasma energy of E = 1.3 eV and a Fermi speed of v = 0.37 × 10⁶ m/s, in the mean over directions. With no isotropic transition, no gap, penetration depth or coherence length is given.", "With an eighth of the points on the mesh for the Fermi surface, λ comes out 33% lower. The density of states on the mesh for the Fermi surface is 5% above the converged one, so λ is probably about as much too high. The figure that is given for the states at the Fermi level is the converged one, and not the mesh's. The phonons' own mesh wasn't refined. At q = (0, 0, 0.5), q = (0.5, 0, 0.5) and q = (0.5, 0.5, 0.5) in the reciprocal axes of the cell that is given, where a distortion would double the primitive cell, the phonons are merely interpolated, so an instability there could be missed."], "on_the_method": {"known_error": "In our tests on 39 superconductors it gave 0.3 to 5.5 times the measured transition temperature, and typically 1.3 times, on 20 its λ was typically 1.5 times the value inferred from experiment, and a few metals that hardly superconduct, or don't, got transitions of up to 12 K. Those runs had passed the checks that this one failed."}}, "run_times": {"this_property": ["r²SCAN single point, 2 runs (8 atoms): 5 s (75 k-points) and 14 s (486 k-points) on 4 vCPUs (AMD EPYC).", "r²SCAN relaxation (8 atoms, 192 k-points, 2 steps): 9 s on 4 vCPUs (AMD EPYC).", "r²SCAN DFPT electron–phonon coupling with its ground state, Boltzmann resistivity and Eliashberg equations (8 atoms, 216 k-points, 8-point q-mesh, 4,096-point fine k- and q-mesh): 20 min on 16 vCPUs (AMD EPYC).", "Together these used 5.3 vCPU-hours."]}}